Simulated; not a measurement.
{"formula": "ScAsS", "space_group": "P4/nmm", "property": "relaxed structure and formation energy", "method": {"name": "r²SCAN", "program": "dft", "known_error": "On compounds other than oxides and halides in our tests, it missed measured formation enthalpies by 0.06 eV per atom and volumes by 1.6% on average. Its competing phases and elements may have used one too. Put on one zero, their energies agreed within 0.13 meV per atom in nine of ten, but about one magnetic run in fifty ended in another state."}, "notes": ["A learned potential took the relaxation's first steps, and DFT finished it. No distortion of lower symmetry was looked for, except any that an order of spins or orbitals brings, so the crystal may be unstable against one.", "The hull is built from a list of measured and predicted phases of these elements, in the same method. Most of those were relaxed by a learned potential and then loosely by DFT, which in a few left the potential's cell as it was.", "In our tests the cohesive energies of 22 transition metals missed by 0.4 eV per atom on average, and a compound carries its elements' errors in proportion.", "The states at the Fermi level are averaged over about 0.1 eV.", "The formation energy is relative to hcp Sc (ferromagnetic in r²SCAN, unlike the real metal; the moments lower it by about 40 meV per atom), black As (not its usual form) and orthorhombic S₈.", "Our list of phases has no other structure of this formula, so none was compared."], "values": {"formation_energy_eV_per_atom": -1.515, "energy_above_hull_meV_per_atom": 59, "cohesive_energy_eV_per_atom": 4.8, "band_gap_eV": 0.0, "states_at_fermi_level_per_eV_per_atom": 0.08, "unenhanced_sommerfeld_coefficient_mJ_per_K2_per_mol_of_atoms": 0.18, "density_g_per_cm3": 4.62, "volume_Å3_per_atom": 18.19, "magnetic_order": "none", "dimensions_of_bonding": 3, "is_polar": false, "nearest_neighbours_Å": {"As–As": 2.6, "Sc–S": 2.67}, "neighbours": {"Sc": "5 S (1 at 2.67 and 4 at 2.69 Å) and 4 As at 2.99 Å", "As": "4 As at 2.60 Å and 4 Sc at 2.99 Å", "S": "5 Sc (1 at 2.67 and 4 at 2.69 Å)"}, "shortest_distances_of_other_pairs_Å": {"Sc–Sc": 3.68}, "lowest_mixture_of_other_formulas": [{"formula": "Sc2S3", "space_group": "Fddd", "share_of_atoms": 0.556, "formation_energy_eV_per_atom": -2.197, "structure_is_from": "the Materials Project"}, {"formula": "ScAs", "space_group": "Fm-3m", "share_of_atoms": 0.222, "formation_energy_eV_per_atom": -1.593, "structure_is_from": "the Materials Project"}, {"formula": "As", "share_of_atoms": 0.222}], "energy_above_that_mixture_meV_per_atom": 59}, "structure": {"origin_choice": 2, "cell": {"a": 3.678, "c": 8.068}, "sites": [["Sc", "2c", 0.25, 0.25, 0.2925], ["As", "2a", 0.75, 0.25, 0], ["S", "2c", 0.25, 0.25, 0.6239]], "relaxed_in": "r²SCAN", "before_relaxation": {"source": "a calculated one from the Alexandria database", "space_group": "P4/nmm", "origin_choice": 2, "cell": {"a": 3.687, "c": 8.093}, "sites": [["Sc", "2c", 0.25, 0.25, 0.2924], ["As", "2a", 0.75, 0.25, 0], ["S", "2c", 0.25, 0.25, 0.6238]]}}, "notes_on_the_results": {"notes": ["No moments survive from a start with parallel spins.", "It has no gap, as the valence and conduction bands overlap, by at least 0.33 eV."]}, "run_times": {"relaxation_and_ground_state": ["The learned potential PET-MAD, first guess at the structure, which DFT may not use (6 atoms): 9 s on 4 vCPUs (Intel Xeon).", "r²SCAN single point, 5 runs (6 atoms): from 4 s (384 k-points) to 11 s (72 k-points, spin-polarised) on 4 vCPUs, summing to 29 s.", "r²SCAN relaxation (6 atoms, 192 k-points, 5 steps): 5 s on 4 vCPUs (AMD EPYC 9R45).", "r²SCAN single point with band energies, 5 runs (6 atoms, 196 k-points): from 4 s (bands at 22 k-points) to 11 s (bands at 616 k-points) on 4 vCPUs, summing to 36 s.", "Together these used 5.3 vCPU-minutes."]}}